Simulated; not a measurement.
{"formula": "TiN", "space_group": "Fm-3m", "property": "the elastic constants, and the bulk, shear and Young's moduli", "method": {"name": "small strains, starting from the crystal as relaxed in r²SCAN", "program": "VASP 6.6.1", "run_in": "r²SCAN", "as_run": ["VASP strained the relaxed crystal, in r²SCAN."], "in_general": "The cell is strained slightly along each independent direction, its atoms are relaxed, and the elastic constants are read from the stresses, in the ground state's own method and magnetic order. The moduli are Hill's means for a dense polycrystal at 0 K. They say how a perfect crystal gives at first, and nothing of when it yields or breaks. Our DFT code, VASP or ABINIT gives the forces and stresses, and our own scripts fit the constants to them. Outside our DFT code they also relax the atoms, and they correct VASP's stress for its cutoff."}, "notes": ["VASP strained the relaxed crystal, in r²SCAN."], "structure": {"cell": {"a": 4.232}, "sites": [["Ti", "4a", 0, 0, 0], ["N", "4b", 0.5, 0.5, 0.5]], "relaxed_in": "r²SCAN", "starting_structure": "a measured one from the Crystallography Open Database"}, "values": {"bulk_modulus_in_GPa": 298, "shear_modulus_in_GPa": 202, "Young's_modulus_in_GPa": 495}, "notes_on_the_results": {"notes": ["Elastic constants in GPa (atoms relaxed under strains of about 2%): C₁₁ = 621, C₁₂ = 136, C₄₄ = 179.", "A polycrystal, by Hill's mean: bulk modulus 298 GPa, shear modulus 202 GPa, Young's modulus 495 GPa, Poisson's ratio 0.22."]}, "run_times": {"this_calculation": ["The learned potential PET-OMat, finite-difference Hessian to precondition DFT's relaxation, 2 runs (2 atoms): 1 s each on 4 vCPUs (AMD EPYC).", "VASP, r²SCAN relaxation in a fixed cell for the elastic constants, 2 runs (2 atoms, 27×27×27 k-mesh, 1 step): 2.8 to 3.3 min each on 16 vCPUs.", "Together these used 97 vCPU-minutes."]}}